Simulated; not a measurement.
{"subject": "Diffusion of one Cu adatom on Co(0001) under 1.5% of biaxial compression", "series": ["Adatoms on Co(0001) under 1.5% of biaxial compression, in which the adatom changes", "Cu adatoms on Co(0001), under strain, in which the biaxial strain changes"], "substrate": "The cell has Co₆₄ and one adatom, in 9.91 × 9.91 Å at 60°, and is 22.0 Å high. It was cut from the hcp crystal (a = 2.516 Å in RPBE, and r²SCAN+rVV10's c/a of 1.626), with close-packed rows along x, and its lowest 32 atoms are held. In RPBE the slab's moments of over 0.3 μB are all parallel. The clean slab was relaxed in each semilocal method, also from one random shake, which found nothing lower by over 0.02 eV. No other reconstruction was tried, whatever the real face does.", "method": {"RPBE": "Plane-wave PAW in the DFT code, with a cutoff of 420 eV (the middle of a smooth one), 3 × 3 k-points centred on Γ, Gaussian smearing of 0.15 eV extrapolated to zero, and a dipole correction. Spin is collinear, with a free moment. Each site and saddle is converged to 0.03 eV/Å on DFT's own forces, and each saddle's DFT curvature along its path is negative or nearly zero, unless a doubt says otherwise. Forces had an SCF tolerance of 1e-6 eV an atom, which is looser than the default. Each energy had the default, and the program's search for lower electronic states. In a magnetic slab that search keeps the order of the slab's moments.", "r²SCAN+rVV10": "Converged in the same way at its own lattice constant (-2.1%), with a cutoff of 510 eV. Its points began at RPBE's, and it had no search of its own for other sites or paths.", "search": "The learned potential PET-OMat-S v1.0.0, corrected to this case's 9 RPBE points, proposed the structures. From 6 unlike places it found 2 sites and traced 1 path between sites, and 4 exchanges with one surface atom, of which DFT followed the lowest if it came within about 0.6 eV of the hops. Every energy here is DFT's, but which sites a saddle joins, and the stability of each point in other directions, rest on that corrected potential. An exchange that DFT didn't follow can still end far below the adatom's lowest site.", "left_out": "The energies have no zero-point or thermal part, and no spin–orbit coupling. The cell is neutral, and the surface has no defects but those named."}, "known_errors": ["No measurement on a strained, capped, alloyed or partly covered metal was compared. Against 87 measured barriers on flat faces, mostly of metals, r²SCAN+rVV10's median error is 26% (0.08 eV), more often too high than too low, which misses our mark of 20%. Between cases that share an adatom or a substrate and differ by over 0.1 eV, it has the right order in 169 of 186 pairs, with a mean error of 47% of the mean difference. The measurements have errors too, and those of different laboratories sometimes differ severalfold. On the 67 that all three have, the median errors are 25% in r²SCAN+rVV10, 26% in PBEsol and 19% in RPBE.", "Against 26 measured adsorption energies of metal atoms, nearly all on metals, r²SCAN+rVV10's median error is 26% (0.53 eV; always guessing the measured median gives 15%), and it binds too strongly in 21. That misses our mark of 10%.", "A harder search from other starts, begun on another potential, was made for 24 random cases of this sort. It changed none of 31 barriers by over 0.03 eV, and 2 more had a value in only one of the searches. Rearranged structures are only met by chance, and it met one over 0.1 eV below the usual search's lowest in 1 of those cases. In one its lowest site was 1.6 eV (20%) higher.", "In 15 random cases on flat metals, two more layers with a finer k-mesh and more vacuum changed barriers by a mean of 0.01 eV (2% of their mean size) and at most 0.03 eV, and adsorption energies by a mean of 0.04 eV (1% or less of their mean size) and at most 0.14 eV. In 1 case the larger cell gave no barrier. In one more the two cells' lowest sites were unlike structures, 2.8 eV apart.", "In 11 random cases on flat metals, a wider cell changed barriers by a mean of 0.01 eV (3% of their mean size) and at most 0.07 eV, and adsorption energies by a mean of 0.04 eV (1% of their mean size) and at most 0.11 eV. In one more the two cells' lowest sites were unlike structures, 1.1 eV apart."], "meanings": "An adsorption energy is from the clean slab and the free atom, and is negative where the atom binds. A barrier for hopping is the highest saddle on the lowest route that was found from the adatom's lowest site to a copy of it, less that site's energy. A structure counts as rearranged, and not as a site, if an atom of the slab has left its place, or if the adatom lies over 2 Å below where it would touch the slab from above (by covalent radii).", "energies_eV": {"barrier for hopping, in the easiest direction": {"RPBE": 0.055, "r²SCAN+rVV10": 0.056}, "adsorption energy": {"RPBE": -2.512, "r²SCAN+rVV10": -3.374}}, "rates_per_second": {"about": "At 25, 100, 250 and 400 °C, for crossing one copy of that saddle from the site that its barrier counts from, by transition-state theory with no tunnelling or recrossing. Every method takes RPBE's prefactors, which treat the adatom alone, on a held slab, as a quantum harmonic oscillator. The prefactors haven't been checked against measurements, and an error of 0.1 eV in a barrier changes a rate 49-fold at 25 °C and 5.6-fold at 400 °C.", "hopping, in the easiest direction": {"prefactor": "1.6e12, 1.6e12, 1.6e12, 1.6e12 (from vibrations of 2.1, 2.1 and 5.3 THz at the site, and 2.8 and 5.4 THz across the saddle)", "RPBE": "1.9e11, 2.9e11, 4.7e11, 6.2e11", "r²SCAN+rVV10": "1.8e11, 2.8e11, 4.6e11, 6.1e11"}}, "routes_in_RPBE": {"barrier for hopping, in the easiest direction": "Routes of this height span the whole plane. On the corrected potential one of them has 2 moves, of 1.4 and 1.4 Å, and advances by (2.5, 0.0) Å."}, "sites_and_saddles_in_RPBE": {"lowest site": {"place": "an hcp hollow (above an atom of the second layer)", "nearest_neighbours_A": "2 Co at 2.43, 1 Co at 2.44", "height_over_the_clean_slab's_outermost_atom_A": 1.96, "most_displaced_atom_of_the_slab": "Co, by 0.02 Å", "adatom's_Bader_charge_e": 0.02, "adatom's_Hirshfeld_moment_muB_along_the_top_layer's": 0.09, "change_in_the_work_function_eV": -0.47, "atoms_around_the_adatom_A": "Cu 0.00 0.00 0.00; Co 1.26 -0.72 -1.96; Co -1.26 -0.72 -1.96; Co 0.00 1.45 -1.96; Co 0.00 -2.86 -1.95; Co -2.47 1.43 -1.95; Co 2.47 1.43 -1.95; Co 0.00 0.00 -3.95"}, "saddle of the hop": {"energy_over_the_lowest_site_eV": 0.055, "place": "a bridge", "nearest_neighbours_A": "2 Co at 2.38, 1 Co at 2.82", "height_over_the_clean_slab's_outermost_atom_A": 1.97, "most_displaced_atom_of_the_slab": "Co, by 0.07 Å", "adatom's_Bader_charge_e": 0.02, "adatom's_Hirshfeld_moment_muB_along_the_top_layer's": 0.06, "change_in_the_work_function_eV": -0.46, "adatom's_rough_share_of_the_motion_along_the_path": 0.99, "atoms_around_the_adatom_A": "Cu 0.00 0.00 0.00; Co -0.60 -1.13 -2.00; Co 0.68 1.09 -2.00; Co -1.79 1.04 -1.92; Co 1.87 -1.08 -1.91; Co -3.06 -1.09 -1.97; Co -0.58 3.20 -1.97; Co 0.66 -3.25 -1.97; Co 3.14 1.06 -1.97; Co 0.66 -0.38 -3.96"}, "other site 1": {"energy_over_the_lowest_site_eV": 0.016, "place": "an fcc hollow (above no atom of the second layer)", "nearest_neighbours_A": "3 Co at 2.44", "height_over_the_clean_slab's_outermost_atom_A": 1.97, "most_displaced_atom_of_the_slab": "Co, by 0.02 Å", "adatom's_Bader_charge_e": 0.02, "adatom's_Hirshfeld_moment_muB_along_the_top_layer's": 0.05, "change_in_the_work_function_eV": -0.46, "atoms_around_the_adatom_A": "Cu 0.00 0.00 0.00; Co 1.24 0.72 -1.97; Co -0.01 -1.45 -1.97; Co -1.26 0.72 -1.97; Co 2.46 -1.43 -1.96; Co -0.01 2.85 -1.96; Co -2.48 -1.43 -1.96"}}, "clean_surface": {"work_function_eV": {"RPBE": 4.82, "r²SCAN+rVV10": 5.18}, "top_layer's_d_band_centre_from_the_Fermi_level_eV": {"RPBE": {"Co": -1.39}}, "largest_Hirshfeld_moment_of_an_atom_muB": {"RPBE": 1.73, "r²SCAN+rVV10": 1.85}}, "free_atom": {"moment_muB": {"RPBE": 1.0, "r²SCAN+rVV10": 1.0}}, "run_times": ["r²SCAN+rVV10 relaxation of a bulk metal in the DFT code (2 atoms): 14 s on 8 vCPUs (AMD EPYC).", "r²SCAN+rVV10 relaxation of a clean slab (64 atoms): 323 s on 16 vCPUs (AMD EPYC).", "RPBE relaxation of a bulk metal in the DFT code (2 atoms): 13 s on 8 vCPUs (AMD EPYC).", "RPBE relaxation of a clean slab, 2 runs (64 atoms): 67 to 298 s each on 16 vCPUs (Intel Xeon).", "search for sites and paths on the learned potential PET-OMat-S v1.0.0 (65 atoms): 95 s on 8 vCPUs (Intel Xeon).", "RPBE single points that steer the search in the DFT code, 3 runs (65 atoms): 112 to 352 s each on 16 vCPUs (AMD EPYC, Intel Xeon).", "search for sites and paths on the learned potential PET-OMat-S v1.0.0, corrected to the DFT points so far, 2 runs (65 atoms): 84 to 151 s each on 8 vCPUs (AMD EPYC).", "RPBE points that settle a minimum, and its search for lower states, in the DFT code, 2 runs (65 atoms): 133 to 201 s each on 16 vCPUs (AMD EPYC).", "RPBE points that settle a saddle, and its search for lower states, in the DFT code (65 atoms): 169 s on 16 vCPUs (AMD EPYC).", "RPBE single point of a clean slab, with the search for lower states, in the DFT code (64 atoms): 170 s on 16 vCPUs (AMD EPYC).", "RPBE states of a free atom in the DFT code (1 atoms): 11 s on 8 vCPUs (AMD EPYC).", "RPBE single points for the adatom's vibrations in the DFT code, 2 runs (65 atoms): 493 to 661 s each on 16 vCPUs (Intel Xeon).", "r²SCAN+rVV10 single point of a clean slab, with the search for lower states, in the DFT code (64 atoms): 349 s on 16 vCPUs (AMD EPYC).", "r²SCAN+rVV10 states of a free atom in the DFT code (1 atoms): 30 s on 8 vCPUs (AMD EPYC).", "r²SCAN+rVV10 points that settle a minimum, and its search for lower states, in the DFT code, 2 runs (65 atoms): 603 to 735 s each on 16 vCPUs (AMD EPYC, Intel Xeon).", "r²SCAN+rVV10 points that settle a saddle, and its search for lower states, in the DFT code (65 atoms): 1,122 s on 16 vCPUs (Intel Xeon)."]}